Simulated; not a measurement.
{"formula": "NdPt2Ge2", "space_group": "P4/nmm", "property": "orbital make-up of the electronic states", "method": {"name": "r²SCAN, with Löwdin's projections of the states", "program": "our DFT code", "known_error": "In our tests on 61 crystals, our DFT code and VASP agreed within 0.05 eV on a centre and 1 point on a share nine times in ten, but another choice of orbitals often changes a share by 10 to 60% of itself, and typically moves a centre by 0.1 eV, or by 0.3 for an early metal's d and 0.7 for a metal's p."}, "notes": ["Our DFT code projects the states on free atoms' orbitals, made orthogonal by Löwdin's method, and our own script averages over energy, so counts and shares are approximate.", "A shell's centre is the mean energy of the middle 80% of its filled states, over all its element's atoms, and its marks are the means around their 10% and 90% points. Its count includes its share of the bonds, so a formally empty shell has one too.", "Energies are from the Fermi level, and states are counted down to −12 eV, or −17 for Nd 5d, Ge 4s and Ge 4p. A shell may have gaps between its marks, so its centre is a mean and needn't be a level. Weight in a distant band can pull a mark far out, and the centre too.", "Densities of states are of both spins, and are converged to about 5%, except beside narrow peaks and in dips. Those at the Fermi level are averaged over about 0.1 eV, so beside a steep edge they take in its tail.", "The rest of the states lies in shells that aren't named, such as most elements' outer s, or in no orbital, as between the atoms. Most metals' empty p shells aren't projected on, so their neighbours' counts and shares take in part of that weight.", "The d shell of Nd is wide enough to take in part of the neighbours' states, so its weight in the filled states and at the Fermi level can be too high.", "These states are calculated without spin–orbit coupling, which would split Pt 5d.", "The remaining notes are on the crystal's structure and ground state.", "Nd is calculated as trivalent, with its 4f electrons held in the core, so their moment and levels are left out. Its PAW file is pslibrary's, regenerated with an added f projector that was set by agreement with VASP.", "The ground state's values with spin–orbit coupling are our DFT code's without it, plus the changes that VASP finds in r²SCAN, since our DFT code can't add it with our PAW files that hold 4f electrons in the core."], "values": {"filled_shells": {"Nd 5d": {"electrons_per_atom": 2.2, "centre_eV": -2.75, "lower_mark_eV": -8.1, "upper_mark_eV": -0.4}, "Pt 5d": {"electrons_per_atom": 9.0, "centre_eV": -4.01, "lower_mark_eV": -6.0, "upper_mark_eV": -2.0}, "Ge 4s": {"electrons_per_atom": 1.4, "centre_eV": -9.43, "lower_mark_eV": -11.3, "upper_mark_eV": -3.1}, "Ge 4p": {"electrons_per_atom": 2.8, "centre_eV": -3.99, "lower_mark_eV": -6.8, "upper_mark_eV": -0.8}}, "states_at_the_fermi_level_per_eV_per_atom": 0.49, "mean_states_per_eV_per_atom_in_ranges_from_the_fermi_level": {"−1.5 to 0 eV": 0.48, "−0.3 to 0 eV": 0.44, "0 to 0.3 eV": 0.46, "0 to 1.5 eV": 0.34}, "shares_at_the_fermi_level_percent": {"Nd 5d": 30, "Pt 5d": 29, "Ge 4p": 28, "Ge 4s": 6, "the rest": 7}, "states_at_the_fermi_level_per_eV_per_atom_of_its_element": {"Nd 5d": 0.73, "Pt 5d": 0.36, "Ge 4s": 0.072, "Ge 4p": 0.34}}, "structure": {"origin_choice": 2, "cell": {"a": 4.375, "c": 9.92}, "sites": [["Nd", "2c", 0.25, 0.25, 0.2542], ["Pt", "2a", 0.75, 0.25, 0], ["Pt", "2c", 0.25, 0.25, 0.6216], ["Ge", "2b", 0.75, 0.25, 0.5], ["Ge", "2c", 0.25, 0.25, 0.8701]], "relaxed_in": "r²SCAN", "starting_structure": "a calculated one from the Open Quantum Materials Database"}, "ground_state": {"method": "r²SCAN", "program": "our DFT code", "energy_above_hull_meV_per_atom": 11, "magnetic_order_without_4f_moments": "none"}, "notes_on_the_results": {"notes": ["Within 1.5 eV of the Fermi level the density of states, per eV and atom and averaged over about 0.1 eV, is highest (0.61) at −0.55 eV. Within 1.5 eV of the Fermi level it is lowest (0.22) at +1.35 eV.", "The remaining notes are on the crystal's structure and ground state.", "The crystal lies 11 meV per atom above another structure of this formula, one built by analogy with a form of LaPt₂Ge₂, in space group P2_1/c."]}, "run_times": {"this_property": ["Our DFT code, r²SCAN single point with density of states (10 atoms, 256 k-points, 1,575-point k-mesh for the density of states): 23 s on 16 vCPUs (AMD EPYC)."]}}